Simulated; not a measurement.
{"formula": "AgTe2S4", "space_group": "C2/m", "property": "optical response and colour of a metal", "method": {"name": "r²SCAN+rVV10", "program": "dft", "known_error": "In our tests on 21 metals, its reflectance near 633 nm missed the measured one by 4 percentage points in the median, but by 19 to 28 in copper, TiN and AuAl₂, and in an earlier test by 38 in VN."}, "notes": ["The spectrum is that of independent particles, without local fields or spin–orbit coupling. The free electrons' damping isn't calculated, but taken as 0.1 eV. The transitions between bands are smeared by 0.1 eV, and their lifetimes, which would smooth peaks and dips, are left out.", "A reflectance is a flat surface's at normal incidence, and the colour is that of its mirror reflection in daylight. They and ε are means over polarisations. The film is free-standing and has that mean ε, and the sunlight is AM1.5G. The sphere is far smaller than the wavelength, and a value for a range is a mean over photon energy.", "The remaining notes are on the crystal's structure and ground state.", "r²SCAN+rVV10 puts Cu's and Ag's filled d levels too high, so such a compound's gap is typically 0.6 to 1.1 eV too narrow, and can close."], "values": {"unscreened_plasma_energy_of_free_electrons_eV": null, "polarisation_of_plasmon_and_onset": "none, as they are those of the mean ε", "lowest_plasmon_eV": null, "interband_onset_eV": 0.37, "reflectance_percent": {"450 nm": 49, "550 nm": 43, "633 nm": 45, "650 nm": 45}, "permittivity_at_633_nm": {"ε1": 15, "ε2": 15}, "interband_ε2": {"0.5 eV": 2.7, "0.75 eV": 3.4, "1 eV": 4.0, "1.25 eV": 6.9, "1.5 eV": 8.9, "2 eV": 14, "3 eV": 20, "5 eV": 6.3}, "colour_CIELAB": {"L*": 72, "a*": 3, "b*": -5, "C*": 6}, "sunlight_absorbed_by_an_opaque_piece_percent": 57, "daylight_through_a_10_nm_film_percent": 28, "width_of_hyperbolic_range_eV": 0.0, "absorption_of_a_small_sphere_in_water_um2_per_um3": {"400 to 700 nm": 8.1, "700 to 1350 nm": 1.9}, "mean_interband_ε2_from_800_to_2500_nm": 5.2}, "structure": {"cell": {"a": 14.008, "b": 7.582, "c": 7.349, "beta": 110.97}, "sites": [["Ag", "4i", 0.4378, 0, 0.7878], ["Te", "2a", 0, 0, 0], ["Te", "2c", 0, 0, 0.5], ["Te", "4e", 0.25, 0.25, 0], ["S", "4i", 0.2041, 0, 0.2188], ["S", "4i", 0.263, 0, 0.7604], ["S", "8j", 0.0453, 0.2441, 0.7782]], "relaxed_in": "r²SCAN+rVV10", "starting_structure": "a calculated one from the Alexandria database"}, "ground_state": {"method": "r²SCAN+rVV10", "program": "dft", "energy_above_hull_meV_per_atom": 133, "magnetic_order": "none"}, "notes_on_the_results": {"notes": ["In this method it is a semimetal, whose few free carriers depend on how the Fermi level is smeared. Their plasma energy comes out about 0.4 eV (0.6 nearly perpendicular to the bc plane, 0.4 along b and 0.3 at 4° from c), which is too rough to count as a value, and the plasmon gets none either.", "Up to 8 eV, the mean ε₂ of the transitions between bands has a local peak of 20 at 2.9 eV. It first reaches 1 at 0.37 eV.", "At 633 nm, depending on the polarisation, the reflectance runs from 41 to 49%, a contrast of 9 points by the unrounded values.", "The absorption of a small sphere of it in water has no strong, clear peak between 0.5 and 5 eV, but rises to 79 μm² per μm³ by 5 eV. The sphere's plasmon needs ε₁ near −3.5 and a small ε₂.", "From 6.11 eV to 8 eV, the highest that is looked at, ε₁ is negative for one polarisation and positive for another, and that is the widest of several such stretches. But to count as hyperbolic it has to be larger in size than ε₂ in both, and no such range is 0.05 eV wide. Within that stretch it comes nearest at 6.74 eV, where ε is −0.66 + 2.5i at 6° from c and 0.87 + 3.3i nearly perpendicular to the bc plane."]}, "run_times": {"this_property": ["r²SCAN+rVV10 single point with independent-particle optics (14 atoms, 180 k-points, 90-point k-mesh for the optics, 176 bands, k·p interpolation between the k-points): 47 s on 16 vCPUs (AMD EPYC)."]}}